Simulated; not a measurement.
{"formula": "Y4BiN3", "space_group": "P6_3/mmc", "property": "electric field gradients and quadrupole couplings", "method": {"name": "r²SCAN", "program": "dft", "known_error": "In our tests on 74 crystals, 83 quadrupole couplings of various elements lay typically 10% from the measured ones, and within 25% four times in five, though small ones can be far off."}, "notes": ["The gradients are for atoms at rest. Vzz is the tensor's principal value of largest size. A coupling is the size of eQVzz/h, for the isotope's tabulated quadrupole moment Q (Stone, IAEA, INDC(NDS)-0833, 2021, and for Bi arXiv:2503.19488). A site's number counts its element's sites in the structure's order. The gradients are calculated with harder PAW data than usual, which can change the gradients at elements other than Bi by about a tenth.", "Spin–orbit coupling is left out, which can move the gradients at and beside Bi. In our tests it moved some heavy elements' by next to nothing, and Bi's in Bi₂Se₃ by over half."], "values": {"sites": {"Y1": {"Vzz_1e21_V_per_m2": 2.35, "asymmetry": 0.0}, "Y2": {"Vzz_1e21_V_per_m2": 0.92, "asymmetry": 0.0}, "Bi": {"Vzz_1e21_V_per_m2": -60.2, "asymmetry": 0.0, "Vzz_axis": "along c", "isotope": "209Bi", "quadrupole_coupling_size_MHz": 614, "highest_NQR_line_MHz": 102}, "N1": {"Vzz_1e21_V_per_m2": 0.47, "asymmetry": 0.0, "isotope": "14N", "quadrupole_coupling_size_MHz": 0.231, "highest_NQR_line_MHz": 0.173}, "N2": {"Vzz_1e21_V_per_m2": 0.28, "asymmetry": 0.0, "isotope": "14N", "quadrupole_coupling_size_MHz": 0.14, "highest_NQR_line_MHz": 0.105}}}, "structure": {"cell": {"a": 3.542, "c": 26.281}, "sites": [["Y", "4e", 0, 0, 0.1545], ["Y", "4f", "1/3", "2/3", 0.0513], ["Bi", "2c", "1/3", "2/3", 0.25], ["N", "2a", 0, 0, 0], ["N", "4f", "1/3", "2/3", 0.6094]], "relaxed_in": "r²SCAN", "starting_structure": "a calculated one from the Open Quantum Materials Database"}, "ground_state": {"method": "r²SCAN", "program": "dft", "energy_above_hull_meV_per_atom": 136, "magnetic_order": "none"}, "notes_on_the_results": {"notes": ["By Löwdin's projections, Bi's p orbital along the axis of Vzz holds 1.37 electrons, and the two across it 1.11 each on average. These counts move charge from anions to cations, so they compare only between sites with like neighbours, and to about 0.03 electron. In our tests such counts followed large changes of a gradient, but not always those of about 10%.", "At Y1, Y2, N1 and N2, a coarser mesh of k-points may change the gradient by up to a quarter, or by 0.04 × 10²¹ V/m² where it is small."]}, "run_times": {"this_property": ["r²SCAN single point with electric field gradients (16 atoms, 972 k-points, 800 eV cutoff): 22 s on 16 vCPUs (AMD EPYC).", "r²SCAN single point with electric field gradients (16 atoms, 392 k-points, 800 eV cutoff): 59 s on 4 vCPUs (AMD EPYC).", "r²SCAN single point (16 atoms, 392 k-points): 31 s on 4 vCPUs (AMD EPYC).", "Together these used 12 vCPU-minutes."]}}